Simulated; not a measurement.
{"formula": "CaPdGaGe2", "space_group": "I-4m2", "property": "orbital make-up of the electronic states", "method": {"name": "r²SCAN, with Löwdin's projections of the states", "program": "our DFT code", "known_error": "In our tests on 61 crystals, our DFT code and VASP agreed within 0.05 eV on a centre and 1 point on a share nine times in ten, but another choice of orbitals often changes a share by 10 to 60% of itself, and typically moves a centre by 0.1 eV, or by 0.3 for an early metal's d and 0.7 for a metal's p."}, "notes": ["Our DFT code projects the states on free atoms' orbitals, made orthogonal by Löwdin's method, and our own script averages over energy, so counts and shares are approximate.", "A shell's centre is the mean energy of the middle 80% of its filled states, over all its element's atoms, and its marks are the means around their 10% and 90% points. Its count includes its share of the bonds, so a formally empty shell has one too.", "Energies are from the Fermi level, and states are counted down to −12 eV, or −17 for Ga 4s, Ga 4p, Ge 4s and Ge 4p. A shell may have gaps between its marks, so its centre is a mean and needn't be a level. Weight in a distant band can pull a mark far out, and the centre too.", "Densities of states are of both spins, and are converged to about 5%, except beside narrow peaks and in dips. Those at the Fermi level are averaged over about 0.1 eV, so beside a steep edge they take in its tail.", "The rest of the states lies in shells that aren't named, such as most elements' outer s, or in no orbital, as between the atoms. Most metals' empty p shells aren't projected on, so their neighbours' counts and shares take in part of that weight.", "The empty d shell of Ca is projected on for the shares, and not for the counts.", "The d shell of Ca is wide enough to take in part of the neighbours' states, so its weight at the Fermi level can be too high."], "structure": {"cell": {"a": 4.208, "c": 10.735}, "sites": [["Ca", "2a", 0, 0, 0], ["Pd", "2c", 0, 0.5, 0.25], ["Ga", "2d", 0, 0.5, 0.75], ["Ge", "4e", 0, 0, 0.385]], "relaxed_in": "r²SCAN", "starting_structure": "a calculated one from the Alexandria database"}, "values": {"filled_shells": {"Pd 4d": {"electrons_per_atom": 9.4, "centre_eV": -3.55, "lower_mark_eV": -5.1, "upper_mark_eV": -1.8}, "Ga 4s": {"electrons_per_atom": 1.1, "centre_eV": -7.42, "lower_mark_eV": -11.4, "upper_mark_eV": -1.8}, "Ga 4p": {"electrons_per_atom": 2.2, "centre_eV": -4.71, "lower_mark_eV": -10.2, "upper_mark_eV": -1.4}, "Ge 4s": {"electrons_per_atom": 1.3, "centre_eV": -9.41, "lower_mark_eV": -11.5, "upper_mark_eV": -3.4}, "Ge 4p": {"electrons_per_atom": 3.1, "centre_eV": -3.71, "lower_mark_eV": -7.8, "upper_mark_eV": -1.0}}, "states_at_the_fermi_level_per_eV_per_atom": 0.26, "mean_states_per_eV_per_atom_in_ranges_from_the_fermi_level": {"−1.5 to 0 eV": 0.33, "−0.3 to 0 eV": 0.26, "0 to 0.3 eV": 0.22, "0 to 1.5 eV": 0.35}, "shares_at_the_fermi_level_percent": {"Ge 4p": 37, "Ca 3d": 19, "Pd 4d": 16, "Ga 4p": 8, "Ga 4s": 6, "Ge 4s": 6, "the rest": 7}, "states_at_the_fermi_level_per_eV_per_atom_of_its_element": {"Ca 3d": 0.24, "Pd 4d": 0.21, "Ga 4s": 0.083, "Ga 4p": 0.1, "Ge 4s": 0.042, "Ge 4p": 0.24}}, "ground_state": {"method": "r²SCAN", "program": "our DFT code", "energy_above_hull_meV_per_atom": 54, "magnetic_order": "none"}, "notes_on_the_results": {"notes": ["Within 1.5 eV of the Fermi level the density of states, per eV and atom and averaged over about 0.1 eV, is highest (0.57) at +0.80 eV. Within 1.5 eV of the Fermi level it is lowest (0.18) at +0.35 eV."]}, "run_times": {"this_property": ["Our DFT code, r²SCAN single point with density of states, 2 runs (5 atoms, 9×9×9 k-mesh, 17×17×17 k-mesh for the density of states): 71 to 79 s each on 4 vCPUs (Intel Xeon).", "Of these, the runs added for the analysis of the shells (methods run: r²SCAN) used 4.7 vCPU-minutes.", "Of these, the runs added for the analysis of the Fermi level (methods run: r²SCAN) used 5.3 vCPU-minutes.", "A calculation may also rest on runs that weren't added for it."]}}